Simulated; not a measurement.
{"defect": "a dangling bond on Si, backed by two Si and one O", "passivant": "SH", "place": "0.5 Å into the Si from interface 1, the upper (001) face of Si under HfO₂", "stack": "HfO₂ on Si(001)", "series": ["one dangling bond's passivants (at H113, a dangling bond on Si, backed by two Si and one O) in a stack of HfO₂ on Si(001), by the passivant", "SH on the dangling bonds in a stack of HfO₂ on Si(001)"], "model": "The clean cell has 237 atoms and is 10.9 × 10.9 Å in the plane. It repeats 17 Å of Si and 14 Å of amorphous HfO₂, with no vacuum. The cell is a periodic stack of 17 Å of Si(001), at its own r²SCAN lattice in the plane, and 14 Å of amorphous HfO₂, of about 10.0 g/cm³. The channel's two faces have 24 Si–O and 4 Si–H bonds, and 2 Si–Si between their own atoms. The film has just enough oxygen to close every shell. The learned potentials NEP89 and PET-MAD melted the film and cooled it over about 160 ps, with restraints that kept the faces' chosen bonds, the layers and a small dipole, and kept it from crystallising. It was chosen from several such quenches for a clean gap and a weak field in the channel, in r²SCAN. r²SCAN made and undid 24 defects in it, to let it settle, and relaxed its atoms and its period. A real interface has many local structures, and this is only one model.", "method": "Plane-wave PAW DFT in our DFT code, with waves that fade out about a cutoff of 510 eV and end at 561, the one k-point (¼, ¼, ¼) and 0.01 eV of Gaussian smearing. The meta-GGA r²SCAN and the screened hybrid HSE06 each relaxed all the atoms, at a fixed lattice. The learned potential PET-MAD, which knows no charge, relaxed 10 starts of the bare defect and 50 with the passivant, and proposed their forms. Rough neutral single points, and then the relaxed states' orbitals, suggested which charges could be stable with the Fermi level between about -1.6 and 2.7 eV on HSE06's scale below. No charge past ±4 was tried, nor past ±2 in a cell that differs from the clean one only by an O atom or an added H. r²SCAN relaxed the likeliest forms, and any that were built by rule, with the charge +1, 0 or −1 when bare and 0 with the passivant. In each charge that the passivated one held, it also relaxed any new form among the lowest two that another learned potential found from those forms and 32 or more distortions. For the passivated defect that search had two rounds, whose starts and forms are counted together, repeats included. The second had more and other distortions, and handed up to twice as many forms to r²SCAN. HSE06 relaxed the lowest of them, and further starts. Each charge's lowest state was then solved again with a free spin and a search for lower electronic states. A charge counts only if it stays at the defect, and its periodic images are removed by this study's own solution of Komsa and Pasquarello's model for layered dielectrics. The single points are only of the charges that HSE06 holds. So small a cell can't show a shallow level. A layer's band edges are calculated apart, in the same functional on a k-mesh, and lined up by the potential at its inner atoms. They are the bulk material's, and lack a thin layer's confinement, though a monolayer's are those of the lone sheet. A crystal's have r²SCAN's shift from spin–orbit coupling, which nothing else has, and a glass's lie in the tails of its bands. No energy has vibrations or temperature.", "known_errors": "Against 10 measured activation energies of H₂'s reaction with dangling bonds and of the H's loss, with zero-point terms, HSE06 was 0.35 eV off on average (16% of their size). That missed our marks, but beat predicting no change between like cases. The others' mean misses were: HISS 0.36 eV (17%), r²SCAN 0.39 eV (18%). At the Si and Ge of a channel, its barriers counted from H₂ in the gas were on average 0.33 eV too low (21%), and its energies to free an H atom 0.48 eV too high (18%). Some of the measured barriers count from H₂ dissolved in the oxide, which could move that first error by 0.1 eV (6%) either way. Those are all in Si, SiGe, SiC or SiO₂, and no other material's, passivant's or step's energy was checked. r²SCAN's anharmonic X–H stretches were on average 2.6% from 12 measured ones, some of them on free surfaces. That failed our check, as it did no better between like cases than predicting no change. Against 10 measured levels of dangling bonds at Si and SiC under SiO₂, HSE06 was 0.58 eV off on average (28% of the gap). That failed our check, as it did no better between like cases than predicting no change. On Si its +1/0 levels were on average 0.31 eV too low (28%), and its 0/−1 levels 0.13 eV too high (12%). On SiC those of a C adatom over a second-layer C, which may not be the measured centre, were 2.01 eV too high (62%). Against 46 measured levels of main-group defects in bulk crystals, placed in the middle of such stacks' channels, HSE06 gave a value for 43, and was 0.13 eV off on average (7% of the gap). That missed our marks, but beat predicting no change between like cases. Against 24 measured levels of transition metals placed likewise, HSE06 was 0.18 eV off on average (13% of the gap). That passed our check. Against 9 measured levels in insulators, which are less surely assigned, HSE06 gave a value for 7, and was 0.54 eV off on average (8% of the insulator's calculated gap), mostly too low. That missed our marks, but beat predicting no change between like cases. Against 36 measured valence offsets at insulators, HSE06 was 0.73 eV off on average (36% of their size), mostly too low. That missed our marks, but beat predicting no change between like cases. HSE06's isotropic hyperfine couplings were a median of 22% from 9 measured ones. That missed our marks, but beat predicting no change between like cases. This stack's HSE06 barrier for holes from Si into amorphous HfO₂, as a mean over its interfaces, is 0.20 eV (8%) under the median of 6 laboratories' measurements, which span 0.6 eV. This stack's HSE06 barrier for electrons from the valence edge of Si into amorphous HfO₂, as a mean over its interfaces, is 0.07 eV (2%) under one laboratory's measurement. A 4×4 k-mesh moved r²SCAN's formation energies of seven defects by up to 0.03 eV (about 1%) in a stack on Si that is 12 Å wide, and a Si vacancy's by 0.18 eV (about 5%) in one of 11 Å. The search for forms had one round unless the method says two, and it can miss a lower one, above all in a glass. After one round, a harder search put some charge over 0.1 eV lower in r²SCAN in 18 of 70 random defects, by 0.55 eV on average (19% of those formation energies) and up to 1.3. After two, a third round did so in 8 of 50 others, by 0.47 eV on average (23% of those formation energies) and up to 1.0. A state with fewer than two unpaired electrons had our DFT code's light search for lower electronic states, and its standard one lowered none of 180 such states. In 139 defects, VASP's r²SCAN levels on the same structures differed by 0.02 eV on average (0.8% of the first layer's HSE06 gap). In 73 cases drawn at random, a wider search from another seed found a passivated form over 0.1 eV lower in r²SCAN for 21, by up to 3.44 eV (74% of its binding energy). In 69 cases, VASP's r²SCAN binding energy on the same structures differed by 0.03 eV on average (0.5%).", "notes": ["The stack was built round an H atom at this site, so a larger passivant may have less room than one that was there as the insulator grew.", "In each charge the search preferred forms in which the passivant stays as a cap on that atom. One with other bonds can be lower.", "In HSE06 the passivant isn't only a cap, as it also bonds to other atoms: in charge 0, Hf146 and Hf163. Such a charge's energies aren't those of one bond.", "With the passivant: No other charge was run, as no form had an orbital at the defect that could take one in that range. This cell can't show a shallow level.", "With the passivant: The defect may have further levels in its own layer's wider gap, since a charge whose orbital lies in the bands of Si can't be kept on it here."], "conventions": "Edges, levels and orbitals count from each functional's own valence edge of Si, where that layer comes nearest to the bare defect. A built-in field makes that edge vary with depth, which moves any energy that changes the charge. A binding energy is what it takes to remove the passivant, and a reaction energy is negative where passivation gives energy off. A solid element has its r²SCAN structure, a dense k-mesh, and no spin unless it's Cr, Mn, Fe, Co or Ni. An energy at an edge or at mid-gap has the Fermi level there in Si, and each defect in its lowest held charge. Atoms keep their numbers in the clean stack, added ones follow those, and z runs across the layers. Each near atom is at its periodic image nearest the defect, so a bond may cross the cell's edge. An IAO charge is an atom's charge in our DFT code's intrinsic atomic orbitals.", "band_edges_eV": {"HSE06": {"Si": {"valence": 0.0, "conduction": 1.13}, "amorphous HfO₂": {"valence": -2.18, "conduction": 3.38}}, "HISS": {"Si": {"valence": 0.0, "conduction": 1.41}, "amorphous HfO₂": {"valence": -2.5, "conduction": 3.86}}, "TASK": {"Si": {"valence": 0.0, "conduction": 1.0}, "amorphous HfO₂": {"valence": -1.91, "conduction": 3.41}}, "r²SCAN": {"Si": {"valence": 0.0, "conduction": 0.76}, "amorphous HfO₂": {"valence": -1.67, "conduction": 2.78}}, "G₀W₀ from HSE06, in the bulk crystal, on HSE06's scale, with no like correction to the defect's levels": {"known_error": "G₀W₀'s edges aren't shown to be better than the hybrids'. It has no vertex terms or vibrations, its gap of Si is 1.41 eV, or 26% over the 1.12 measured at room temperature, and a start from r²SCAN made seven crystals' gaps 6 to 15% narrower.", "Si": {"valence": -0.55, "conduction": 0.86}}}, "binding_energy_eV": {"against a free SH radical": {"with both in charge 0": {"HSE06": 2.91, "HISS": 2.99, "r²SCAN": 3.05}, "at the valence edge": {"HSE06": 2.62, "HISS": 2.56, "r²SCAN": 3.05}, "at mid-gap": {"HSE06": 2.91, "HISS": 2.99, "r²SCAN": 3.05}, "at the conduction edge": {"HSE06": 2.81, "HISS": 2.94, "r²SCAN": 3.05}}}, "reaction_energy_at_mid-gap_eV": {"exchanging atoms with orthorhombic S₈ and H₂ molecules": {"HSE06": -1.57, "HISS": -1.75, "r²SCAN": -1.61}, "from H₂S, giving off 1/2 H₂": {"HSE06": -1.14, "HISS": -1.25, "r²SCAN": -1.33}}, "effect on the gap of Si": {"bare, it has a deep level in the gap; with the passivant, it is neutral across the gap": ["HSE06", "HISS"], "bare, it is neutral across the gap; with the passivant, it is neutral across the gap": ["r²SCAN"]}, "lowest_held_charges_as_the_Fermi_level_rises_through_that_gap": {"bare": {"HSE06": ["+1", "0", "−1"], "HISS": ["+1", "0", "−1"], "TASK": ["0", "−1"], "r²SCAN": ["0"]}, "passivated": {"HSE06": ["0"], "HISS": ["0"], "r²SCAN": ["0"]}}, "charge_transition_levels_eV": {"bare": {"+1/0": {"HSE06": 0.29, "HISS": 0.42, "TASK": -0.03, "r²SCAN": 0.0}, "0/−1": {"HSE06": 1.03, "HISS": 1.36, "TASK": 0.91, "r²SCAN": 0.78}}, "passivated": "No deep level was found."}, "agreement_of_the_functionals": {"spread_of_the_binding_energy_at_mid-gap": "0.14 eV, or 5% of HSE06's binding energy", "all_give_the_reaction_with_the_elements_one_sign": true, "all_give_one_effect_on_the_gap": false}, "bare_at_mid-gap_in_HSE06": [{"charge": "0", "net_spin_moment_mu_B": 1, "atoms": [{"atom": "Si102", "bonds_angstrom": {"O107": 1.667, "Si94": 2.357, "Si93": 2.361}, "bond_angles_degrees": [107.6, 109.0, 112.9], "iao_charge": 0.51, "iao_charge_in_the_clean_stack": 0.67}], "largest_move_of_a_host_atom_angstrom": {"within 5 Å": 0.02, "beyond": 0.01}, "hirshfeld_spins": {"Si102": 0.56}, "hyperfine_couplings_MHz": [{"atom": "Si102", "isotope": "Si-29", "isotropic": -468.7, "principal_values": [-597.8, -406.0, -402.2]}, {"atom": "Si93", "isotope": "Si-29", "isotropic": -34.2, "principal_values": [-49.1, -27.6, -26.0]}, {"atom": "O107", "isotope": "O-17", "isotropic": -32.9, "principal_values": [-46.6, -26.4, -25.7]}, {"atom": "Si94", "isotope": "Si-29", "isotropic": -24.9, "principal_values": [-36.7, -20.0, -18.1]}], "localised_orbitals": [{"eV": -0.14, "spin": "up", "filling": 1.0, "share_on_the_near_atoms": 0.47, "largest_shares": {"Si102": 0.21, "Si93": 0.06, "Si85": 0.04, "Si74": 0.04}}, {"eV": 1.49, "spin": "down", "filling": 0.0, "share_on_the_near_atoms": 0.46, "largest_shares": {"Si102": 0.21, "Si94": 0.04, "Si93": 0.04, "Si85": 0.03}}], "included_correction_for_periodic_images_eV": 0.0}], "passivated_in_HSE06": [{"charge": "0", "net_spin_moment_mu_B": 0, "atoms": [{"atom": "S238", "bonds_angstrom": {"H239": 1.343, "Si102": 2.178, "Hf146": 2.885, "Hf163": 3.077}, "bond_angles_degrees": [67.3, 93.1, 98.5, 102.2, 127.0, 157.6], "iao_charge": -0.19}, {"atom": "H239", "bonds_angstrom": {"S238": 1.343}, "iao_charge": 0.12}, {"atom": "Si102", "bonds_angstrom": {"O107": 1.654, "S238": 2.178, "Si93": 2.326, "Si94": 2.345}, "bond_angles_degrees": [91.6, 109.2, 112.2, 112.7, 113.6, 116.6], "iao_charge": 0.75, "iao_charge_in_the_clean_stack": 0.67}], "new_bonds_angstrom": {"Si102–S238": 2.18, "Hf146–S238": 2.89, "Hf163–S238": 3.08, "S238–H239": 1.34}, "largest_move_of_a_host_atom_angstrom": {"within 5 Å": 0.26, "beyond": 0.11}, "included_correction_for_periodic_images_eV": 0.0, "near_atoms_angstrom": {"S238": [0.32, 0.12, 0.76], "H239": [0.16, 1.17, -0.06], "Si102": [-0.48, -1.29, -0.7], "Si93": [-1.59, 0.41, -1.83], "O107": [-1.42, -2.45, 0.01], "Si94": [1.2, -2.32, -1.97], "Si103": [-2.96, 1.57, -0.19], "O114": [-2.37, 2.14, 1.22], "Si88": [-0.07, 1.75, -3.09], "O177": [-2.0, -0.68, 2.89], "Hf163": [-1.12, 1.24, 3.24], "O110": [2.97, 1.86, 1.04], "Hf146": [2.15, 1.16, 2.73], "O195": [0.62, 2.47, 2.65], "O199": [0.58, 0.15, 3.65], "O227": [2.59, -0.85, 2.61], "O139": [0.1, -2.74, 2.66], "Si96": [1.42, 3.12, -1.83], "Si99": [3.21, 2.25, -0.5], "O115": [-1.04, 4.02, 0.09], "Si101": [-2.5, -3.63, -0.51]}}], "hydrogen's_vibrations_in_r²SCAN": {"charge": "0", "stretches_with_only_that_bond's_atoms_moving_per_cm": [{"bond": "S238–H239", "length_angstrom": 1.345, "with_H": {"harmonic": 2624, "anharmonic_fundamental": 2510}, "with_D": {"harmonic": 1884, "anharmonic_fundamental": 1825}}]}, "higher_forms_with_the_passivant": {"charge 0": {"r²SCAN": [{"eV_higher": 0.03, "net_spin_moment_mu_B": 0, "new_bonds_angstrom": {"Si102–S238": 2.13, "Hf146–S238": 2.98, "Hf163–S238": 3.1, "S238–H239": 1.36}}]}}, "run_times": ["r²SCAN relaxation in our DFT code, 13 runs (236 to 238 atoms): 110 to 403 s each on 16 vCPUs (AMD EPYC, Intel Xeon).", "search of the defect's forms with the learned potential PET-MAD, 3 runs (236 to 238 atoms): 177 to 465 s each on 16 vCPUs (AMD EPYC).", "r²SCAN single point with a search for lower states in our DFT code, 5 runs (236 to 238 atoms): 206 to 575 s each on 16 vCPUs (AMD EPYC, Intel Xeon).", "r²SCAN rough single points on the proposed forms in our DFT code, 4 runs (236 to 238 atoms): 61 to 295 s each on 16 vCPUs (AMD EPYC, Intel Xeon, Intel Xeon Platinum 8488C).", "HSE06 relaxation in our DFT code, 3 runs (237 to 238 atoms): 712 to 2,252 s each on 16 vCPUs (AMD EPYC, Intel Xeon).", "HSE06 single point with a search for lower states in our DFT code, 5 runs (236 to 238 atoms): 973 to 1,914 s each on 32 vCPUs (AMD EPYC).", "HSE06 relaxation in our DFT code, 3 runs (236 atoms): 26 to 41 s each on one H200.", "HISS single point with a search for lower states in our DFT code, 2 runs (236 atoms): 80 to 81 s each on one H100.", "HISS single point with a search for lower states in our DFT code, 2 runs (237 to 238 atoms): 1,365 to 3,719 s each on 32 vCPUs (AMD EPYC, Intel Xeon).", "HISS single point with a search for lower states in our DFT code (236 atoms): 82 s on one H200.", "TASK single point with a search for lower states in our DFT code, 4 runs (236 to 237 atoms): 240 to 639 s each on 16 vCPUs (AMD EPYC).", "relaxations with a learned potential, and not DFT, 2 runs (238 atoms): 7 to 13 s each on one shared H100.", "r²SCAN displacements of hydrogen in our DFT code (238 atoms): 371 s on 16 vCPUs (Intel Xeon)."]}